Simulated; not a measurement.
{"formula": "BaTiO3", "space_group": "P4mm", "property": "point defect", "of": {"defect": "Ni on Ba's site"}, "method": {"name": "HSE06 supercell at one k-point, with the atoms relaxed from where r²SCAN left them after a search in PBEsol, and corrected for its size", "program": "VASP 6.6.1, with our DFT code for the band gap and the permittivities, and pydefect 0.10.1 for the correction", "known_error": "Twelve levels of V to Ni in five semiconductors, none an oxide or halide, lay 0.2 eV too near the valence band on average and up to 0.75; those tests had no relaxation in the hybrid. This method failed a later check on 3d metals on a host atom's site, though it would have passed without the cases in Ge. It missed 10 of 29 measured levels, and we allowed at most a fifth. With each missed one put at a band edge, it was off by 22% of the gap on average, and a guess of mid-gap by 22%. That leaves out 16 more, which it hadn't settled or hadn't been run for. Of the 14 in hosts other than Ge it missed 1, and was off by 9%, against that guess's 22%."}, "notes": ["Charges from +2 to −2 were calculated, in a supercell of 60 atoms whose images lie 9.8 Å apart. There, at one mean-value k-point, away from Γ, VASP relaxed 34 defect structures with PBEsol, and then, with r²SCAN, the best at each charge that the defect held. A relaxation stops, often at its first step in the second functional, once it is predicted to gain under 4 meV more in the first or 8 meV in the second, and that gain is counted. One that runs out of steps may have up to 50 meV left. The size correction (after Kumagai and Oba) uses a static permittivity taken as 21 to over 200 by axis. In our DFT code's perturbation theory with r²SCAN a polar vibration is imaginary, at 129i cm⁻¹, so the crystal has no static permittivity of its own, and that vibration is taken as real and very soft.", "An electron that might trap itself beside it wasn't sought. Only the nearest neighbours are listed, so longer bonds may be left out.", "In such a compound of Ti, HSE06's gap may be too wide as well as too narrow, and the levels' depths err with it.", "The remaining notes are on the crystal's structure and ground state.", "The gap in r²SCAN is typically 20 to 30% too narrow, by our tests."], "caution": "Some of these results are doubtful; see the notes after them.", "structure": {"cell": {"a": 3.972, "c": 4.113}, "sites": [["Ba", "1a", 0, 0, 0], ["Ti", "1b", 0.5, 0.5, 0.4819], ["O", "1b", 0.5, 0.5, 0.0391], ["O", "2c", 0.5, 0, 0.5222]], "relaxed_in": "r²SCAN", "starting_structure": "a measured one from the Crystallography Open Database"}, "values": {"host_band_gap_eV": 3.35, "stable_charges": [1, 0, -1, -2], "transition_levels": [{"charges": "+1/0", "above_valence_band_eV": 1.3, "below_conduction_band_eV": 2.06}, {"charges": "0/-1", "above_valence_band_eV": 2.95, "below_conduction_band_eV": 0.4}, {"charges": "-1/-2", "above_valence_band_eV": 3.35, "below_conduction_band_eV": 0.0}], "capture_of_a_carrier": {"charge_before": 1, "captures": "electron", "zero_phonon_line_eV": 2.06, "relaxation_energy_eV": 0.93, "mean_phonon_energy_meV": 72, "huang_rhys_factor": 12.9, "classical_barrier_to_nonradiative_capture_eV": 0.34, "emission_peak_if_radiative_eV": 1.12, "emission_width_at_300_K_eV": 0.65}}, "ground_state": {"method": "r²SCAN", "program": "our DFT code", "energy_above_hull_meV_per_atom": 0, "magnetic_order": "none"}, "notes_on_the_results": {"notes": ["By its imaginary polar vibration the perfect crystal would distort at 0 K, and these numbers are for the undistorted form.", "VASP then relaxed the perfect cell and six of the defect's structures in HSE06, on the same lattice. The perfect cell's atoms moved by up to 0.02 Å, which gained 0.09 eV, and the defect's structures were given the same moves beforehand. The valence-band top is the perfect cell's highest level, moved by r²SCAN's step from its k-point to the true top. The gap of 3.35 eV is HSE06's by our DFT code on r²SCAN's structure, plus the 0.04 eV by which relaxing widened it at the cell's k-point.", "With r²SCAN, VASP also ran the states that are stable or nearly so in a larger supercell, of 130 atoms whose images lie 12.6 Å apart, but at a charge of +2, a carrier that was held in the first cell didn't stay localised there. So they all keep the first cell's energies, of which that state's is less sure than usual.", "As the Fermi level rises through the gap, the defect's charge goes from +1 to 0, then −1, then −2. (+1/0) lies 1.30 eV above the valence-band top and 2.06 eV below the conduction-band bottom. (0/−1) lies 2.95 eV above the valence-band top and 0.40 eV below the conduction-band bottom. (−1/−2) lies 3.35 eV above the valence-band top and 0.00 eV below the conduction-band bottom.", "Counting from the valence-band top, the study from r²SCAN's energies, in HSE06's gap of 3.31 eV on r²SCAN's structure, has (+2/+1) at 0.46 eV; (+1/0) at 1.56 eV; (0/−1) at 2.92 eV.", "At a charge of 0, it has 4 O at 1.89 Å, where Ba had 12 O at 2.78 to 2.94 Å (of which 8 O are now 3.34 to 4.25 Å away), and lies 1.6 Å off the site. At a charge of −1, with one unpaired electron and 85% of the atoms' spin on one Ni, it has 4 O at 2.06 Å, where Ba had 12 O at 2.78 to 2.94 Å (of which 8 O are now 3.27 to 4.16 Å away), and lies 1.5 Å off the site. At a charge of +1, with one unpaired electron and 80% of the atoms' spin on one Ni, it has 4 O at 1.79 to 1.86 Å, where Ba had 12 O at 2.78 to 2.94 Å (of which 8 O are now 3.29 to 4.16 Å away), and lies 1.5 Å off the site. At a charge of −2, with two unpaired electrons and 79% of the atoms' spin on one Ni and one Ti, it has 4 O at 2.05 Å, where Ba had 12 O at 2.78 to 2.94 Å (of which 8 O are now 3.26 to 4.16 Å away), and lies 1.5 Å off the site.", "The defect's own relaxation in HSE06 gained 0.05 eV at +2, 0.03 eV at +1, 0.01 eV at 0, 0.04 eV at −1 and 0.21 eV at −2.", "At a charge of +1 the defect can capture an electron from the conduction-band bottom, which frees 2.06 eV. The atoms then move, by 1.4 amu^½ Å in mass-weighted distance, and give 0.93 eV to phonons, so the emission peaks at 1.12 eV. Of that relaxation, 0.41 eV is the correction for the cell's size, mostly for the ions' polarisation beyond it. The motion and its forces are only those within the cell. By the forces that set off that motion, the phonons' mean energy is 72 meV, and so the Huang–Rhys factor is 13. That makes the band 0.61 eV wide at half its height in the cold, and 0.65 eV at 300 K. The two states' parabolas cross 0.34 eV up, which is the classical barrier to capture without light. Any error in HSE06's gap passes into these energies. Stiff modes rule the phonons' mean energy, so the Huang–Rhys factor is a lower bound. This isn't the light of a transition within Ni's own d or f shells, which wasn't calculated. In our one test, HSE06 put the emission of C in GaN 0.6 eV too low.", "Where Ni has a partly filled d or f shell, its levels are less sure, since its starting structures and spins come from semilocal functionals, and a hybrid too can misplace such a shell. That near the conduction-band bottom, and at so high a charge, (−1/−2) may not lie in the gap at all, given the error of the correction for the cell's size.", "In r²SCAN another spin lay about as low at a charge of 0. The hybrid may not have been run with that spin, so such a charge may be more stable than it seems here.", "Another form of this crystal is 2 meV per atom lower, so this one may be unstable to a distortion that this supercell can't hold.", "The functionals r²SCAN, HSE06 and DD-RSH-CAM agree that this defect can turn positive (a donor level) or negative (an acceptor level), but not on its charges: in r²SCAN it is stable at a charge of +2, +1, 0 and −1; in HSE06 at +1, 0, −1 and −2; in DD-RSH-CAM at +1, 0 and −2. A level counts here however deep it is, and needn't dope the crystal. Further charges may be stable in r²SCAN and DD-RSH-CAM. Of the levels that can be compared, (+1/0) differs most: r²SCAN, HSE06 and DD-RSH-CAM put it 47%, 39% and 44% of the way up their gaps, and differ by 8% of the gap. These results aren't independent: each hybrid starts from r²SCAN's structures and spins and tries no other charge, and r²SCAN takes HSE06's band edges.", "Across a series of dopants on Ba's site in this crystal, r²SCAN, HSE06 and DD-RSH-CAM mostly agree on the trend of the levels that all three give as values. Among 9 dopants, 15 pairs of those levels have the same charges and lie at least 5% of the gap apart in some functional, and all three put 12 of these pairs in the same order. That leaves out any level that one of them doesn't settle, on which they may agree less. On whether a dopant can turn positive, negative, both or neither anywhere in the gap, they agree for 7 of the 7 whose stable charges all three give."]}, "run_times": {"this_property": ["Our DFT code, r²SCAN single point (5 atoms, 128 k-points): 5 s on 4 vCPUs (AMD EPYC).", "Our DFT code, HSE06 single point (5 atoms, 128 k-points): 11 s on 16 vCPUs (AMD EPYC).", "Our DFT code, r²SCAN single point with band energies (5 atoms, 250 k-points, bands at 4 k-points): 5 s on 4 vCPUs (AMD EPYC).", "Our DFT code, r²SCAN DFPT Γ-point phonons, permittivity and Born charges with their ground state (5 atoms, 250 k-points, further k-points of its own for the field's response): 31 s on 4 vCPUs (Intel Xeon).", "pydefect, finite-size charge corrections, 44 runs: 2 to 4 s each on 4 vCPUs (AMD EPYC), summing to 2.1 min.", "Its runs, timed or not, include those on the perfect crystal, and the semilocal search for the defect's structures."]}}